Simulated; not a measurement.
{"material": "Mo(110) on Mo₂C(111) (ζ-Fe₂N structure)", "family": "metal films on conducting carbides and nitrides", "design": {"metal": "Mo(110)", "substrate": "Mo2C(111)"}, "interface": "Mo(110) on Mo₂C(111) (ζ-Fe₂N structure)", "metal_structure": "bcc", "model": "A clean film on a clean face, at 0 K. It is strained to a common cell with at least six of its atoms to a layer, and never to a smaller one or a multiple of that, even where the two lattices match, so it usually meets the face at many different sites. The work of adhesion is the work to part them, or twice the metal's surface energy if that is less. The contact angle follows from it by the Young–Dupré equation.", "method": "r²SCAN+rVV10 with PAW at 450 eV, in the DFT code. The learned potential PET-MAD searched for the face's reconstruction and the film's placing, and DFT relaxed the lowest that it found, with the ceramic's lower half held and the film's outer layers rigid. There is no dipole correction. Each material's crystal and surface energy, and an insulator's band edges, were calculated once beforehand, and aren't among this design's timed runs.", "check_against_measurements": {"summary": "The work of adhesion was compared with published wetting, mostly read at second hand (Samsonov 1980, Xiao 1996, Nicholas 1998, Frage 2002, and others). Nearly all is of liquid drops, whose works were divided by 0.78, the median ratio of the liquids' measured tensions to the calculated surface energies. Only six pairs on these crystals were scored, too few for a verdict. Changes between Ag, Cu, Co and Ni on TiN were 0.89 J/m² off, against 1.68 for predicting none. The one change of substrate was 2.7 J/m² off, against a single doubtful angle for Co on ZrN, so the least change is supported only for a change of metal. On TiN and TiC, Ag, Cu, Co and Sn came out 0.5 to 1.2 J/m² too high. Pairs that reacted in the laboratory or were disputed were left out, though some are allowed here, such as Co on TiC. The angle was not scored, and the height is unchecked. Those six are all on the rock salt structure. Two that were found later, Cu on Mo₂C and Ag on Ti₂SnC, were missed by 0.1 and 0.2 J/m². The second was calculated to wet fully, so its value is just twice silver's surface energy. The other structures are unchecked, as are films of Sb, Bi and compounds.", "properties": {"work of adhesion": {"bar": "missed, with an error in a change of 1.30 J/m² where at most 0.45 was allowed, on 4 independent changes where 8 were needed", "least_change_taken_as_resolved": "1.5 J/m²"}}}, "work_of_adhesion_J_per_m2": 4.38, "work_to_part_J_per_m2": 4.38, "work_to_part_before_sides_relax_J_per_m2": 5.34, "work_to_part_by_PET_MAD_J_per_m2": 3.7, "given_back_as_sides_relax_J_per_m2": {"film": 0.62, "ceramic": 0.34}, "contact_angle_degrees": 73, "metal_surface_energy_J_per_m2": 3.37, "ceramic_surface_energy_mean_of_both_faces_J_per_m2": 3.09, "first_layer_above_highest_ceramic_atom_angstrom": 1.69, "first_layer_to_nearest_ceramic_atom": {"Mo–Mo": {"least_angstrom": 2.44, "mean_angstrom": 2.71, "film_atoms": 7, "film_atoms_near_the_least": 5, "near_means_within_angstrom": 0.35}, "Mo–C": {"least_angstrom": 2.16, "mean_angstrom": 3.07, "film_atoms": 7, "film_atoms_near_the_least": 2, "near_means_within_angstrom": 0.35}}, "in_the_top_angstrom_of_a_cell_of_the_bare_face": "3 Mo and 2 C", "area_angstrom2": 49.0, "film_principal_strains": [0.0291, -0.027], "angle_as_laid_between_film_shortest_in_plane_bond_and_face_shortest_repeat_degrees": 21.3, "k_mesh": [4, 4, 1], "crystals": ["Mo₂C is indexed in Pbcn, with a = 4.718 Å, b = 6.040 Å, c = 5.197 Å, as DFT relaxed it. It started from the Materials Project's entry mp-1552, which PET-MAD relaxed first."], "structure_relaxed_by_PET_MAD": {"cell_angstrom": [[7.02, 0.0, 0.0], [-3.171, 6.978, 0.0], [0.0, 0.0, 27.774]], "elements": ["Mo", "Mo", "Mo", "C", "C", "Mo", "Mo", "C", "C", "Mo", "Mo", "Mo", "Mo", "Mo", "Mo", "C", "C", "Mo", "Mo", "C", "C", "Mo", "Mo", "Mo", "Mo", "Mo", "Mo", "C", "C", "Mo", "Mo", "C", "C", "Mo", "Mo", "Mo", "Mo", "Mo", "Mo", "Mo", "Mo", "Mo", "Mo", "Mo", "Mo", "Mo", "Mo", "Mo", "Mo", "Mo", "Mo", "Mo", "Mo", "Mo", "Mo", "Mo", "Mo", "Mo", "Mo", "Mo", "Mo", "Mo", "Mo", "Mo"], "positions_angstrom": [[2.748, 0.836, 5.5], [5.554, 0.463, 6.064], [-2.413, 5.487, 6.278], [4.188, 2.102, 6.064], [2.575, 5.328, 6.086], [0.549, 5.262, 6.608], [2.688, 3.382, 6.91], [0.608, 3.217, 6.891], [-0.928, 6.743, 7.039], [5.583, 3.144, 7.264], [0.728, 1.204, 7.472], [3.727, 0.91, 8.03], [2.688, 6.031, 8.271], [-1.433, 5.739, 8.809], [0.778, 3.809, 9.06], [0.285, 0.193, 9.286], [-1.3, 3.682, 9.286], [3.641, 3.549, 9.51], [5.872, 1.653, 9.872], [3.794, 1.517, 10.074], [2.224, 4.988, 10.058], [1.72, 1.382, 10.31], [0.773, 6.435, 10.493], [3.649, 6.173, 11.072], [-1.192, 4.261, 11.319], [1.768, 3.932, 11.814], [3.922, 1.984, 12.13], [0.274, 5.471, 12.21], [1.886, 1.893, 12.391], [-0.151, 1.779, 12.654], [-1.21, 6.848, 12.987], [3.75, 6.731, 13.184], [5.339, 3.148, 13.167], [1.694, 6.653, 13.201], [3.958, 4.645, 13.447], [-0.052, 4.318, 13.849], [1.784, 9.229, 15.153], [4.327, 9.952, 15.818], [2.299, 12.185, 15.768], [0.523, 14.081, 15.303], [-0.275, 11.101, 15.694], [4.878, 13.124, 15.666], [6.314, 8.13, 15.446], [1.447, 7.641, 17.765], [3.975, 8.581, 17.824], [2.048, 10.593, 17.815], [0.12, 12.618, 17.813], [6.584, 9.593, 17.8], [4.59, 11.613, 17.879], [2.694, 13.632, 17.813], [1.742, 9.112, 20.052], [4.297, 10.109, 20.052], [2.388, 12.102, 20.052], [0.479, 14.096, 20.052], [-0.167, 11.106, 20.052], [4.944, 13.099, 20.052], [6.206, 8.115, 20.052], [1.418, 7.617, 22.274], [3.974, 8.614, 22.274], [2.065, 10.607, 22.274], [0.156, 12.601, 22.274], [6.529, 9.61, 22.274], [4.62, 11.604, 22.274], [2.711, 13.598, 22.274]]}, "structure_relaxed_by_DFT": {"cell_angstrom": [[7.02, 0.0, 0.0], [-3.171, 6.978, 0.0], [0.0, 0.0, 27.774]], "elements": ["Mo", "Mo", "Mo", "C", "C", "Mo", "Mo", "C", "C", "Mo", "Mo", "Mo", "Mo", "Mo", "Mo", "C", "C", "Mo", "Mo", "C", "C", "Mo", "Mo", "Mo", "Mo", "Mo", "Mo", "C", "C", "Mo", "Mo", "C", "C", "Mo", "Mo", "Mo", "Mo", "Mo", "Mo", "Mo", "Mo", "Mo", "Mo", "Mo", "Mo", "Mo", "Mo", "Mo", "Mo", "Mo", "Mo", "Mo", "Mo", "Mo", "Mo", "Mo", "Mo", "Mo", "Mo", "Mo", "Mo", "Mo", "Mo", "Mo"], "positions_angstrom": [[2.748, 0.836, 5.5], [5.554, 0.463, 6.064], [-2.413, 5.487, 6.278], [4.188, 2.102, 6.064], [2.575, 5.328, 6.086], [0.549, 5.262, 6.608], [2.688, 3.382, 6.91], [0.608, 3.217, 6.891], [-0.928, 6.743, 7.039], [5.583, 3.144, 7.264], [0.728, 1.204, 7.472], [3.727, 0.91, 8.03], [2.688, 6.031, 8.271], [-1.433, 5.739, 8.809], [0.778, 3.809, 9.06], [0.285, 0.193, 9.286], [-1.3, 3.682, 9.286], [3.641, 3.549, 9.51], [5.882, 1.657, 9.879], [3.8, 1.53, 10.085], [2.223, 4.983, 10.068], [1.71, 1.405, 10.313], [0.757, 6.435, 10.472], [3.655, 6.168, 11.07], [-1.166, 4.28, 11.289], [1.782, 3.959, 11.825], [3.905, 2.006, 12.143], [0.264, 5.492, 12.186], [1.872, 1.914, 12.408], [-0.175, 1.784, 12.575], [-1.213, 6.876, 12.987], [3.735, 6.752, 13.185], [5.359, 3.155, 13.159], [1.664, 6.683, 13.207], [3.974, 4.64, 13.422], [-0.017, 4.322, 13.841], [1.734, 9.22, 15.154], [4.285, 9.92, 15.797], [2.307, 12.183, 15.75], [0.497, 14.069, 15.319], [-0.314, 11.066, 15.63], [4.87, 13.101, 15.659], [6.311, 8.104, 15.417], [1.423, 7.619, 17.742], [3.945, 8.55, 17.816], [2.016, 10.572, 17.781], [0.098, 12.587, 17.775], [6.546, 9.577, 17.784], [4.57, 11.588, 17.853], [2.679, 13.604, 17.803], [1.718, 9.092, 20.009], [4.273, 10.089, 20.009], [2.364, 12.083, 20.009], [0.455, 14.076, 20.009], [-0.192, 11.086, 20.009], [4.919, 13.08, 20.009], [6.182, 8.096, 20.009], [1.394, 7.597, 22.232], [3.95, 8.594, 22.232], [2.041, 10.588, 22.232], [0.132, 12.581, 22.232], [6.505, 9.591, 22.232], [4.596, 11.584, 22.232], [2.687, 13.578, 22.232]]}, "run_times": ["search of a film's placings with PET-MAD (64 atoms): 39 s on 16 vCPUs (AMD EPYC).", "r²SCAN+rVV10 relaxation of a slab, 5 runs (28 to 64 atoms): 43 to 228 s each on 16 vCPUs (AMD EPYC)."]}